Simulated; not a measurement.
{"formula": "Li3BiI6", "space_group": "C2", "property": "spin–orbit splittings at the band edges", "method": {"name": "r²SCAN with spin–orbit coupling", "program": "dft", "known_error": "In our tests on 11 semiconductors with no atom heavier than tellurium, r²SCAN's split-off energies were typically 5% under the measured ones (in Carrier and Wei, arXiv:cond-mat/0403409), while its gaps are usually too narrow, and its spin splittings have had only one test against measurement (Sakano et al., arXiv:1205.3005)."}, "notes": ["The bands, and so the gap, were made self-consistent with spin–orbit coupling, with no atom moved.", "Coordinates of k are in the reciprocal axes of the conventional cell.", "The remaining notes are on the crystal's structure and ground state.", "Without spin–orbit coupling, the gap in r²SCAN+rVV10 of a compound of Pb, Bi or Po can be far wider than the real one, as it is in PbTe and Bi₂Te₃.", "With spin–orbit coupling a gap in r²SCAN+rVV10 is usually too narrow, so it needn't be nearer the real one than the gap without."], "values": {"r²SCAN_gap_without_the_coupling_eV": 2.93, "r²SCAN_gap_with_the_coupling_eV": 2.03, "valence_top_at": "near k = (0.19, 0.19, 0.15)", "conduction_bottom_at": "near k = (0.33, 1, −0.27)", "valence_spin_splitting_meV": 16, "conduction_spin_splitting_meV": 28}, "structure": {"cell": {"a": 7.403, "b": 12.886, "c": 7.391, "beta": 109.22}, "sites": [["Li", "2a", 0, 0, 0], ["Li", "2a", 0, 0.3424, 0], ["Li", "2b", 0, 0.5187, 0.5], ["Bi", "2a", 0, 0.6691, 0], ["I", "4c", 0.2462, 0.5001, 0.2569], ["I", "4c", 0.2394, 0.1666, 0.2495], ["I", "4c", 0.2461, 0.3425, 0.7556]], "relaxed_in": "r²SCAN+rVV10", "starting_structure": "a calculated one, made by putting other elements into a structure from the Materials Project or the Crystallography Open Database and relaxing it with the learned potential PET-OMat"}, "ground_state": {"method": "r²SCAN+rVV10", "program": "dft", "energy_above_hull_meV_per_atom": 8, "magnetic_order": "none"}, "notes_on_the_results": {"notes": ["Without the coupling, the conduction edge at the zone-boundary point k = (0.5, 0.5, −0.5) has three levels within 650 meV. With it, the second pair of levels there lies 1.35 eV higher than the first, and the third 1.71 eV higher. The closest fit to one threefold level has a split-off energy of 1.45 eV. That doesn't count as a value, since levels so far apart may be unrelated, and fit by chance.", "Without the coupling, the valence edge isn't a threefold level that lies clear of the other bands, so it gets no split-off energy.", "Spins at the valence edge: the band's two branches lie 16 meV apart. The edge is a valley away from the k-points at which time reversal makes them meet, so it has no linear coefficient.", "Spins at the conduction edge: the band's two branches lie 28 meV apart, with their spins along [3 0 −2]. The edge is a valley away from the k-points at which time reversal makes them meet, so it has no linear coefficient. Of such points the band comes nearest to the edge at the zone-boundary point k = (0, 0, 0.5), 7.3 meV higher, near which its branches part by 2αk, with α of 0.11 eV Å along [1 0 2], 0.06 roughly along [3 0 −1], and next to nothing at right angles to both."]}, "run_times": {"this_property": ["r²SCAN single point, 2 runs (10 atoms): 14 s (3×3×3 k-mesh) and 42 s (5×5×5 k-mesh) on 4 vCPUs (Intel Xeon).", "r²SCAN single point with band energies (10 atoms, 3×3×3 k-mesh, bands at 78 k-points): 13 s on 16 vCPUs (Intel Xeon).", "r²SCAN single point with band energies, 2 runs (10 atoms, 3×3×3 k-mesh): 31 s (bands at 34 k-points) and 43 s (bands at 53 k-points) on 4 vCPUs (Intel Xeon).", "r²SCAN+SOC single point with band energies (10 atoms, 3×3×3 k-mesh, with a search for the band edges over many further k-points): 27 s on 16 vCPUs (AMD EPYC).", "Together these used 19 vCPU-minutes."]}}